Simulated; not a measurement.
{"formula": "BaSbO3", "space_group": "R-3", "property": "band gap", "method": {"name": "HSE06, without phonons or spin–orbit coupling, but for the values that name the coupling", "program": "dft", "known_error": "In our tests on 31 oxides and halides of Zn, Cd, Ga, In, Ge, Sn or Sb, HSE06's gap was nearly always narrower than the measured one, by 0.55 eV on average."}, "notes": ["The change that spin–orbit coupling makes to the gap is from HSE06 made self-consistent with it.", "Coordinates of k are in the reciprocal axes of the conventional cell."], "structure": {"cell": {"a": 6.007, "c": 14.652}, "sites": [["Ba", "6c", 0, 0, 0.2502], ["Sb", "3a", 0, 0, 0], ["Sb", "3b", 0, 0, 0.5], ["O", "18f", 0.0192, 0.4816, 0.2457]], "relaxed_in": "r²SCAN", "starting_structure": "a calculated one from the Open Quantum Materials Database"}, "values": {"band_gap_eV": 1.54, "gap_type": "indirect", "valence_top_at": "zone-boundary point k = (0, 0.5, 1)", "conduction_bottom_at": "zone-boundary point k = (0.5, 0, 0.5)", "least_direct_gap_eV": 2.73, "least_direct_gap_at": "zone-boundary point k = (0.5, 0, 0.5)", "band_gap_with_spin_orbit_eV": 1.51, "least_direct_gap_with_spin_orbit_eV": 2.71}, "measured": ["Measured on BaSbO3 (breathing-distorted cubic perovskite, Fm-3m): smallest direct gap 2.54 eV (powder, 300 K, diffuse reflectance spectroscopy)."], "ground_state": {"method": "r²SCAN", "program": "dft", "energy_above_hull_meV_per_atom": 69, "band_gap_eV": 1.06, "band_gap_with_spin_orbit_eV": 1.04, "magnetic_order": "none"}, "run_times": {"this_property": ["HSE06 single point with band energies, 2 runs (10 atoms): 11 s (3×3×3 k-mesh, bands at 3 k-points) and 22 s (98 k-points, bands at 4 k-points) on 16 vCPUs (AMD EPYC).", "HSE06+SOC single point with band energies (10 atoms, 3×3×3 k-mesh, bands at 3 k-points): 66 s on 16 vCPUs (AMD EPYC).", "Together these used 26 vCPU-minutes."]}}